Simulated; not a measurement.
{"formula": "BaBi3Fe3TiO12", "space_group": "R3", "property": "band gap and magnetic moments under pressure", "method": {"name": "r²SCAN+U (U = 2.5 eV on Fe and 1.4 eV on Ti), from cells of slightly less and more volume with the shape and atoms relaxed, at 0 K", "program": "dft", "known_error": "In our tests of r²SCAN on nine mostly stiff crystals without moments, the gap's dE/d ln V was on average 1.0 eV from the measured one and its dE/dP 7 meV per GPa, though a soft crystal's error per GPa can be many times that, and those tests say nothing of a magnet's slopes."}, "notes": ["The slopes leave out spin–orbit coupling, which can change them.", "The remaining notes are on the crystal's structure and ground state.", "In our tests on oxides, the gap in r²SCAN with a U missed measured ones by 0.5 eV on average, and was about as often too wide as too narrow.", "r²SCAN+U can choose the wrong magnetic order, or give one to a crystal that really has none."], "values": {"gap_slope_with_pressure_meV_per_GPa": -12.3, "gap_slope_with_log_volume_eV": 1.26, "least_direct_gap_slope_with_log_volume_eV": null, "log_moment_slope_with_log_volume": 0.12, "hydrostatic_bulk_modulus_GPa": 103}, "structure": {"cell": {"a": 5.623, "c": 27.9}, "sites": [["Ba", "3a", 0, 0, 0.0004], ["Bi", "3a", 0, 0, 0.2341], ["Bi", "3a", 0, 0, 0.4846], ["Bi", "3a", 0, 0, 0.7337], ["Fe", "3a", 0, 0, 0.1264], ["Fe", "3a", 0, 0, 0.3748], ["Fe", "3a", 0, 0, 0.877], ["Ti", "3a", 0, 0, 0.6197], ["O", "9b", 0.0037, 0.4444, 0.2555], ["O", "9b", 0.1135, 0.7621, 0.8428], ["O", "9b", 0.1238, 0.3475, 0.0918], ["O", "9b", 0.1543, 0.7997, 0.3422]], "relaxed_in": "r²SCAN+U (U = 2.5 eV on Fe and 1.4 eV on Ti)", "starting_structure": "a calculated one from the Materials Project"}, "ground_state": {"method": "r²SCAN+U", "program": "dft", "energy_above_hull_meV_per_atom": 20, "band_gap_eV": 2.63, "band_gap_with_spin_orbit_eV": 2.58, "magnetic_order": "antiferromagnetic"}, "notes_on_the_results": {"notes": ["With 2% less and more volume (steps of 0.02 in ln V), and the shape and atoms relaxed, in the same magnetic order, the pressure changes by +2.22 and −1.88 GPa, which is a bulk modulus of 103 GPa. Each 1% of volume changes a by 0.24% and c by 0.51%.", "The r²SCAN+U gap changes by −24 meV when squeezed and by +27 meV when stretched, so dE/d ln V is 1.26 eV and dE/dP is −12.3 meV per GPa.", "The least direct gap is given no slope, since the cell folds the bands of a smaller one.", "The integral of the spin density's size, which is 0.70 μB per atom, changes by −0.23% when squeezed and by +0.23% when stretched, so d ln m/d ln V is 0.12."]}, "run_times": {"this_property": ["r²SCAN+U relaxation in a fixed cell, 5 runs (40 atoms, 98 k-points, spin-polarised): from 75 s (4 steps) to 1.9 min (7 steps) on 16 vCPUs (AMD EPYC), summing to 8.0 min.", "r²SCAN+U single point with band energies, 3 runs (40 atoms, 98 k-points, bands at 22 k-points, spin-polarised): 44 to 69 s each on 16 vCPUs (AMD EPYC), summing to 3.0 min.", "Together these used 2.9 vCPU-hours."]}}